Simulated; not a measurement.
{"material": "amorphous Sc₀.₆Hf₀.₄O₁.₇ on GaN", "family": "amorphous insulators on GaN and silicon carbide", "design": {"channel": "GaN", "host": "Sc", "guest": "Hf", "share": 0.4, "nitrogen": 0}, "what": "one periodic stack of amorphous Sc₀.₆Hf₀.₄O₁.₇ and GaN(0001), with two interfaces", "formula": "Ga120Hf16Sc24H18N120O77", "method": "Quenched from the melt with the learned potential PET-MAD, and partly relaxed in r²SCAN with the channel's inner planes held. The barriers use this stack's line-up, HSE06 edges for the channel, and dielectric-dependent PBE0 edges for the vibrating glass. The channel is two mirrored halves, whose backs are capped with hydrogen and face each other across a gap.", "check_against_measurements": {"summary": "Barriers for holes were compared with 18 photoemission values from three groups, mostly of simple oxides on GaN. A change of insulator within one group's values was 0.63 eV off, against 1.03 eV for predicting no change, but among the metal oxides alone it was hardly better than predicting no change. Barriers for electrons failed the same check (1.6 eV off, no better than no change), and oxynitrides, the interface's own dipole and the other properties are unchecked.", "properties": {"barrier for holes": {"bar": "missed, with an error in a change of 0.63 eV, where 0.5 was allowed and predicting no change gives 1.03", "least_change_taken_as_resolved": "0.65 eV"}}, "failed": {"barrier for electrons": "an error in a change of 1.63 eV, against a bar of 0.50 and 1.60 for predicting no change"}}, "caveats": ["The hybrid's gaps of these glasses can miss those of real films by about 2 eV either way. Silica's is 9.9 eV against a measured 8.9 (Afanas'ev and Stesmans, 2000), and MgO's barriers on GaN are 2.3 eV for holes and 0.1 for electrons, against a measured 1.2 and 2.8 (Supardan and colleagues, 2019)."], "caution": "Some of these results are doubtful; see the notes after them.", "quench_ps": 13.8, "barriers_ev": {"electrons": 1.962, "holes": 0.986}, "r2scan_gap_at_one_k_point_ev": 2.302, "largest_force_left_ev_angstrom": 0.054, "structure_from_learned_potential": {"lattice_angstrom": [[9.567, 5.524, 0.0], [-9.567, 5.524, 0.0], [0.0, 0.0, 44.42]], "sites_fractional": [["Ga", 0.0029, 0.4982, 0.6312], ["Ga", 0.1674, 0.8303, 0.6337], ["Ga", 0.0049, 0.0043, 0.6327], ["Ga", 0.1705, 0.3326, 0.6315], ["Ga", 0.3332, 0.6672, 0.6315], ["Ga", 0.3377, 0.1659, 0.6298], ["Ga", 0.5024, 0.5014, 0.6302], ["Ga", 0.6694, 0.8371, 0.6334], ["Ga", 0.5009, 0.9978, 0.6298], ["Ga", 0.6657, 0.3288, 0.6307], ["Ga", 0.835, 0.6676, 0.624], ["Ga", 0.834, 0.1658, 0.6333], ["N", 0.1663, 0.6653, 0.6169], ["N", 0.3311, 0.9952, 0.6168], ["N", 0.1702, 0.1663, 0.6167], ["N", 0.334, 0.501, 0.6166], ["N", 0.5014, 0.8304, 0.617], ["N", 0.5033, 0.3348, 0.6165], ["N", 0.6701, 0.6714, 0.6168], ["N", 0.8375, 0.0015, 0.6179], ["N", 0.6695, 0.1644, 0.6163], ["N", 0.8342, 0.4988, 0.6173], ["N", 0.003, 0.8361, 0.618], ["N", 0.0018, 0.331, 0.6177], ["Ga", 0.167, 0.6668, 0.5733], ["Ga", 0.3328, 0.9988, 0.5731], ["Ga", 0.1669, 0.1669, 0.5731], ["Ga", 0.3326, 0.5001, 0.5731], ["Ga", 0.5002, 0.8326, 0.5733], ["Ga", 0.5003, 0.3335, 0.5728], ["Ga", 0.6655, 0.6679, 0.5724], ["Ga", 0.8339, 0.0005, 0.5739], ["Ga", 0.6675, 0.1658, 0.5729], ["Ga", 0.8335, 0.4981, 0.5724], ["Ga", 0.0029, 0.8362, 0.5729], ["Ga", 0.0001, 0.3322, 0.5736], ["N", 0.0, 0.5, 0.5588], ["N", 0.1667, 0.8333, 0.5588], ["N", 0.0, 0.0, 0.5588], ["N", 0.1667, 0.3333, 0.5588], ["N", 0.3333, 0.6667, 0.5588], ["N", 0.3333, 0.1667, 0.5588], ["N", 0.5, 0.5, 0.5588], ["N", 0.6667, 0.8333, 0.5588], ["N", 0.5, 0.0, 0.5588], ["N", 0.6667, 0.3333, 0.5588], ["N", 0.8333, 0.6667, 0.5588], ["N", 0.8333, 0.1667, 0.5588], ["Ga", 0.0, 0.5, 0.5147], ["Ga", 0.1667, 0.8333, 0.5147], ["Ga", 0.0, 0.0, 0.5147], ["Ga", 0.1667, 0.3333, 0.5147], ["Ga", 0.3333, 0.6667, 0.5147], ["Ga", 0.3333, 0.1667, 0.5147], ["Ga", 0.5, 0.5, 0.5147], ["Ga", 0.6667, 0.8333, 0.5147], ["Ga", 0.5, 0.0, 0.5147], ["Ga", 0.6667, 0.3333, 0.5147], ["Ga", 0.8333, 0.6667, 0.5147], ["Ga", 0.8333, 0.1667, 0.5147], ["N", 0.1667, 0.6667, 0.5003], ["N", 0.3333, 1.0, 0.5003], ["N", 0.1667, 0.1667, 0.5003], ["N", 0.3333, 0.5, 0.5003], ["N", 0.5, 0.8333, 0.5003], ["N", 0.5, 0.3333, 0.5003], ["N", 0.6667, 0.6667, 0.5003], ["N", 0.8333, 1.0, 0.5003], ["N", 0.6667, 0.1667, 0.5003], ["N", 0.8333, 0.5, 0.5003], ["N", 0.0, 0.8333, 0.5003], ["N", 1.0, 0.3333, 0.5003], ["Ga", 0.1667, 0.6667, 0.4562], ["Ga", 0.3333, 1.0, 0.4562], ["Ga", 0.1667, 0.1667, 0.4562], ["Ga", 0.3333, 0.5, 0.4562], ["Ga", 0.5, 0.8333, 0.4562], ["Ga", 0.5, 0.3333, 0.4562], ["Ga", 0.6667, 0.6667, 0.4562], ["Ga", 0.8333, 1.0, 0.4562], ["Ga", 0.6667, 0.1667, 0.4562], ["Ga", 0.8333, 0.5, 0.4562], ["Ga", 0.0, 0.8333, 0.4562], ["Ga", 1.0, 0.3333, 0.4562], ["N", 0.0, 0.5, 0.4418], ["N", 0.1667, 0.8333, 0.4418], ["N", 0.0, 0.0, 0.4418], ["N", 0.1667, 0.3333, 0.4418], ["N", 0.3333, 0.6667, 0.4418], ["N", 0.3333, 0.1667, 0.4418], ["N", 0.5, 0.5, 0.4418], ["N", 0.6667, 0.8333, 0.4418], ["N", 0.5, 0.0, 0.4418], ["N", 0.6667, 0.3333, 0.4418], ["N", 0.8333, 0.6667, 0.4418], ["N", 0.8333, 0.1667, 0.4418], ["Ga", 0.0, 0.5, 0.3978], ["Ga", 0.1667, 0.8333, 0.3978], ["Ga", 0.0, 0.0, 0.3978], ["Ga", 0.1667, 0.3333, 0.3978], ["Ga", 0.3333, 0.6667, 0.3978], ["Ga", 0.3333, 0.1667, 0.3978], ["Ga", 0.5, 0.5, 0.3978], ["Ga", 0.6667, 0.8333, 0.3978], ["Ga", 0.5, 0.0, 0.3978], ["Ga", 0.6667, 0.3333, 0.3978], ["Ga", 0.8333, 0.6667, 0.3978], ["Ga", 0.8333, 0.1667, 0.3978], ["N", 0.1667, 0.6667, 0.3834], ["N", 0.3333, 1.0, 0.3834], ["N", 0.1667, 0.1667, 0.3834], ["N", 0.3333, 0.5, 0.3834], ["N", 0.5, 0.8333, 0.3834], ["N", 0.5, 0.3333, 0.3834], ["N", 0.6667, 0.6667, 0.3834], ["N", 0.8333, 1.0, 0.3834], ["N", 0.6667, 0.1667, 0.3834], ["N", 0.8333, 0.5, 0.3834], ["N", 0.0, 0.8333, 0.3834], ["N", 1.0, 0.3333, 0.3834], ["H", 0.3333, 1.0, 0.3604], ["H", 0.1667, 0.1667, 0.3604], ["H", 0.3333, 0.5, 0.3604], ["H", 0.5, 0.8333, 0.3604], ["H", 0.6667, 0.6667, 0.3604], ["H", 0.6667, 0.1667, 0.3604], ["H", 0.8333, 0.5, 0.3604], ["H", 0.0, 0.8333, 0.3604], ["H", 1.0, 0.3333, 0.3604], ["Ga", 0.9975, 0.5023, 0.0021], ["Ga", 0.1655, 0.8353, 0.0025], ["Ga", 0.9976, 0.0004, 0.0008], ["Ga", 0.1644, 0.3345, 0.0005], ["Ga", 0.3329, 0.6671, 0.9997], ["Ga", 0.3279, 0.1657, 0.0018], ["Ga", 0.4987, 0.5018, 0.9985], ["Ga", 0.6674, 0.8428, 0.9962], ["Ga", 0.4998, 0.0073, 0.9994], ["Ga", 0.6625, 0.3363, 0.9979], ["Ga", 0.8312, 0.6694, 0.0011], ["Ga", 0.831, 0.1669, 0.0014], ["N", 0.1669, 0.6673, 0.0151], ["N", 0.3326, 0.001, 0.0155], ["N", 0.1627, 0.1683, 0.0151], ["N", 0.3336, 0.5014, 0.0141], ["N", 0.4996, 0.838, 0.0129], ["N", 0.4968, 0.3357, 0.0139], ["N", 0.6637, 0.672, 0.0126], ["N", 0.8319, 0.0008, 0.0149], ["N", 0.6647, 0.1721, 0.0141], ["N", 0.8281, 0.5002, 0.0144], ["N", 0.9976, 0.8332, 0.0154], ["N", 0.9985, 0.3356, 0.0151], ["Ga", 0.1673, 0.6666, 0.0588], ["Ga", 0.334, 0.0002, 0.059], ["Ga", 0.166, 0.1669, 0.0587], ["Ga", 0.3338, 0.5002, 0.0582], ["Ga", 0.5008, 0.8342, 0.0574], ["Ga", 0.5003, 0.3342, 0.058], ["Ga", 0.6658, 0.668, 0.0575], ["Ga", 0.8327, 0.9994, 0.0584], ["Ga", 0.6662, 0.1677, 0.0581], ["Ga", 0.8319, 0.4994, 0.0584], ["Ga", 0.9996, 0.8333, 0.059], ["Ga", 1.0, 0.3333, 0.0587], ["N", 0.0, 0.5, 0.0729], ["N", 0.1667, 0.8333, 0.0729], ["N", 0.0, 0.0, 0.0729], ["N", 0.1667, 0.3333, 0.0729], ["N", 0.3333, 0.6667, 0.0729], ["N", 0.3333, 0.1667, 0.0729], ["N", 0.5, 0.5, 0.0729], ["N", 0.6667, 0.8333, 0.0729], ["N", 0.5, 0.0, 0.0729], ["N", 0.6667, 0.3333, 0.0729], ["N", 0.8333, 0.6667, 0.0729], ["N", 0.8333, 0.1667, 0.0729], ["Ga", 0.0, 0.5, 0.1169], ["Ga", 0.1667, 0.8333, 0.1169], ["Ga", 0.0, 0.0, 0.1169], ["Ga", 0.1667, 0.3333, 0.1169], ["Ga", 0.3333, 0.6667, 0.1169], ["Ga", 0.3333, 0.1667, 0.1169], ["Ga", 0.5, 0.5, 0.1169], ["Ga", 0.6667, 0.8333, 0.1169], ["Ga", 0.5, 0.0, 0.1169], ["Ga", 0.6667, 0.3333, 0.1169], ["Ga", 0.8333, 0.6667, 0.1169], ["Ga", 0.8333, 0.1667, 0.1169], ["N", 0.1667, 0.6667, 0.1313], ["N", 0.3333, 1.0, 0.1313], ["N", 0.1667, 0.1667, 0.1313], ["N", 0.3333, 0.5, 0.1313], ["N", 0.5, 0.8333, 0.1313], ["N", 0.5, 0.3333, 0.1313], ["N", 0.6667, 0.6667, 0.1313], ["N", 0.8333, 1.0, 0.1313], ["N", 0.6667, 0.1667, 0.1313], ["N", 0.8333, 0.5, 0.1313], ["N", 0.0, 0.8333, 0.1313], ["N", 1.0, 0.3333, 0.1313], ["Ga", 0.1667, 0.6667, 0.1754], ["Ga", 0.3333, 1.0, 0.1754], ["Ga", 0.1667, 0.1667, 0.1754], ["Ga", 0.3333, 0.5, 0.1754], ["Ga", 0.5, 0.8333, 0.1754], ["Ga", 0.5, 0.3333, 0.1754], ["Ga", 0.6667, 0.6667, 0.1754], ["Ga", 0.8333, 1.0, 0.1754], ["Ga", 0.6667, 0.1667, 0.1754], ["Ga", 0.8333, 0.5, 0.1754], ["Ga", 0.0, 0.8333, 0.1754], ["Ga", 1.0, 0.3333, 0.1754], ["N", 0.0, 0.5, 0.1898], ["N", 0.1667, 0.8333, 0.1898], ["N", 0.0, 0.0, 0.1898], ["N", 0.1667, 0.3333, 0.1898], ["N", 0.3333, 0.6667, 0.1898], ["N", 0.3333, 0.1667, 0.1898], ["N", 0.5, 0.5, 0.1898], ["N", 0.6667, 0.8333, 0.1898], ["N", 0.5, 0.0, 0.1898], ["N", 0.6667, 0.3333, 0.1898], ["N", 0.8333, 0.6667, 0.1898], ["N", 0.8333, 0.1667, 0.1898], ["Ga", 0.0, 0.5, 0.2339], ["Ga", 0.1667, 0.8333, 0.2339], ["Ga", 0.0, 0.0, 0.2339], ["Ga", 0.1667, 0.3333, 0.2339], ["Ga", 0.3333, 0.6667, 0.2339], ["Ga", 0.3333, 0.1667, 0.2339], ["Ga", 0.5, 0.5, 0.2339], ["Ga", 0.6667, 0.8333, 0.2339], ["Ga", 0.5, 0.0, 0.2339], ["Ga", 0.6667, 0.3333, 0.2339], ["Ga", 0.8333, 0.6667, 0.2339], ["Ga", 0.8333, 0.1667, 0.2339], ["N", 0.1667, 0.6667, 0.2483], ["N", 0.3333, 1.0, 0.2483], ["N", 0.1667, 0.1667, 0.2483], ["N", 0.3333, 0.5, 0.2483], ["N", 0.5, 0.8333, 0.2483], ["N", 0.5, 0.3333, 0.2483], ["N", 0.6667, 0.6667, 0.2483], ["N", 0.8333, 1.0, 0.2483], ["N", 0.6667, 0.1667, 0.2483], ["N", 0.8333, 0.5, 0.2483], ["N", 0.0, 0.8333, 0.2483], ["N", 1.0, 0.3333, 0.2483], ["H", 0.3333, 1.0, 0.2712], ["H", 0.1667, 0.1667, 0.2712], ["H", 0.3333, 0.5, 0.2712], ["H", 0.5, 0.8333, 0.2712], ["H", 0.6667, 0.6667, 0.2712], ["H", 0.6667, 0.1667, 0.2712], ["H", 0.8333, 0.5, 0.2712], ["H", 0.0, 0.8333, 0.2712], ["H", 1.0, 0.3333, 0.2712], ["O", 0.4806, 0.884, 0.9044], ["O", 0.7586, 0.982, 0.8975], ["O", 0.0333, 0.5989, 0.8527], ["Sc", 0.0725, 0.0189, 0.7623], ["Hf", 0.3885, 0.9717, 0.8735], ["Sc", 0.9825, 0.732, 0.8691], ["O", 0.4818, 0.6737, 0.724], ["O", 0.5045, 0.0228, 0.7283], ["Sc", 0.1961, 0.5727, 0.8755], ["O", 0.9934, 0.485, 0.6728], ["O", 0.3059, 0.1136, 0.7957], ["O", 0.5719, 0.1494, 0.898], ["Hf", 0.9001, 0.6961, 0.7556], ["Hf", 0.4594, 0.8438, 0.817], ["O", 0.8145, 0.7003, 0.8452], ["O", 0.2818, 0.4654, 0.7727], ["O", 0.6655, 0.3014, 0.6713], ["Sc", 0.2762, 0.3981, 0.8146], ["O", 0.8297, 0.2453, 0.9079], ["O", 0.1664, 0.6907, 0.9094], ["O", 0.2174, 0.2487, 0.8477], ["O", 0.8683, 0.274, 0.8501], ["O", 0.1365, 0.7887, 0.6736], ["O", 0.2918, 0.7775, 0.7283], ["Sc", 0.0834, 0.5762, 0.8117], ["O", 0.0088, 0.943, 0.8052], ["O", 0.7294, 0.7055, 0.7894], ["Hf", 0.1544, 0.0402, 0.9282], ["Hf", 0.0837, 0.3333, 0.7522], ["Hf", 0.518, 0.1834, 0.812], ["O", 0.5149, 0.5329, 0.6701], ["O", 0.0236, 0.0294, 0.6745], ["O", 0.6591, 0.3144, 0.7282], ["Sc", 0.336, 0.8324, 0.9373], ["O", 0.1618, 0.3518, 0.9591], ["O", 0.8308, 0.1753, 0.9605], ["Sc", 0.4076, 0.3298, 0.8695], ["Sc", 0.3368, 0.6562, 0.757], ["Hf", 0.3631, 0.5119, 0.6949], ["O", 0.6975, 0.6001, 0.7364], ["O", 0.6334, 0.3473, 0.9563], ["O", 0.8501, 0.5461, 0.9041], ["Sc", 0.3076, 0.9412, 0.7538], ["Sc", 0.6399, 0.0321, 0.7624], ["Hf", 0.2073, 0.1702, 0.6984], ["O", 0.3092, 0.9934, 0.9138], ["O", 0.7164, 0.2084, 0.7918], ["O", 0.6013, 0.8059, 0.8396], ["O", 0.8329, 0.662, 0.9588], ["O", 0.4992, 0.0261, 0.9572], ["O", 0.3489, 0.1586, 0.6713], ["O", 0.1641, 0.8238, 0.9609], ["O", 0.8435, 0.1754, 0.6755], ["Sc", 0.5032, 0.149, 0.6956], ["Sc", 0.8319, 0.3369, 0.6971], ["O", 0.3109, 0.1431, 0.9611], ["O", 0.5261, 0.8015, 0.7758], ["Sc", 0.671, 0.0554, 0.9288], ["O", 0.7764, 0.0063, 0.7914], ["O", 0.0998, 0.8424, 0.7615], ["O", 0.3836, 0.5827, 0.8935], ["O", 0.0235, 0.0856, 0.9065], ["Sc", 0.7466, 0.3359, 0.8795], ["Sc", 0.9878, 0.3414, 0.94], ["O", 0.4634, 0.0005, 0.7862], ["Hf", 0.6843, 0.5358, 0.8179], ["Sc", 0.8047, 0.8716, 0.8208], ["Sc", 0.5527, 0.4073, 0.7409], ["Hf", 0.1287, 0.6472, 0.701], ["O", 0.2656, 0.7229, 0.7928], ["O", 0.6943, 0.947, 0.7282], ["O", 0.3241, 0.6644, 0.6739], ["O", 0.8819, 0.2762, 0.7367], ["Sc", 0.8059, 0.3771, 0.7654], ["Sc", 0.8543, 0.0203, 0.6982], ["O", 0.8732, 0.5624, 0.7909], ["O", 0.6646, 0.3605, 0.84], ["O", 0.0784, 0.2161, 0.79], ["O", 0.3373, 0.6647, 0.9576], ["Hf", 0.1769, 0.0628, 0.8308], ["O", 0.3393, 0.7808, 0.8545], ["O", 0.8907, 0.8734, 0.7419], ["O", 0.4811, 0.4678, 0.8314], ["O", 0.2569, 0.0711, 0.7303], ["O", 0.0563, 0.1595, 0.729], ["O", 0.1827, 0.5001, 0.7228], ["O", 0.6846, 0.7053, 0.9078], ["O", 0.1935, 0.497, 0.8334], ["Hf", 0.6735, 0.5421, 0.9292], ["O", 0.5748, 0.3846, 0.8996], ["O", 0.6815, 0.8713, 0.674], ["O", 0.0022, 0.9847, 0.96], ["O", 0.5342, 0.0333, 0.8392], ["O", 0.9893, 0.3936, 0.7867], ["Hf", 0.8928, 0.1943, 0.8112], ["O", 0.4992, 0.5076, 0.9553], ["Sc", 0.5097, 0.8625, 0.7007], ["Sc", 0.3272, 0.498, 0.9349], ["Hf", 0.4718, 0.2033, 0.9296], ["O", 0.003, 0.8344, 0.9113], ["O", 0.315, 0.2316, 0.909], ["Hf", 0.0074, 0.6706, 0.9352], ["O", 0.4938, 0.9925, 0.6709], ["O", 0.3663, 0.3549, 0.72], ["O", 0.0972, 0.382, 0.8994], ["O", 0.2078, 0.334, 0.6725], ["O", 0.9895, 0.5053, 0.9599], ["O", 0.9212, 0.0697, 0.8428], ["O", 0.5895, 0.3682, 0.7838], ["Hf", 0.9386, 0.1767, 0.8815], ["Sc", 0.5631, 0.7728, 0.8844], ["O", 0.9535, 0.577, 0.7289], ["Sc", 0.8394, 0.8952, 0.927], ["Sc", 0.6702, 0.7685, 0.7501], ["O", 0.1702, 0.9109, 0.857], ["O", 0.691, 0.8866, 0.9556], ["O", 0.3953, 0.1542, 0.8511]]}, "structure_after_r2scan": {"lattice_angstrom": [[9.567, 5.524, 0.0], [-9.567, 5.524, 0.0], [0.0, 0.0, 44.42]], "sites_fractional": [["Ga", 0.0035, 0.4982, 0.6313], ["Ga", 0.1678, 0.8298, 0.6338], ["Ga", 0.0042, 0.0038, 0.6329], ["Ga", 0.1706, 0.332, 0.6318], ["Ga", 0.3335, 0.6665, 0.6318], ["Ga", 0.3373, 0.165, 0.6304], ["Ga", 0.5027, 0.5011, 0.6306], ["Ga", 0.6695, 0.837, 0.6336], ["Ga", 0.5014, 0.9973, 0.6301], ["Ga", 0.6658, 0.328, 0.6306], ["Ga", 0.8355, 0.6672, 0.6246], ["Ga", 0.8343, 0.1661, 0.6335], ["N", 0.167, 0.6652, 0.617], ["N", 0.3318, 0.9952, 0.617], ["N", 0.1704, 0.1659, 0.6169], ["N", 0.3342, 0.5006, 0.6168], ["N", 0.5014, 0.83, 0.6171], ["N", 0.5028, 0.334, 0.6167], ["N", 0.6705, 0.6711, 0.6169], ["N", 0.8374, 0.0017, 0.6179], ["N", 0.6695, 0.1638, 0.6163], ["N", 0.8346, 0.4986, 0.6174], ["N", 0.0033, 0.8358, 0.6181], ["N", 0.0023, 0.3309, 0.6177], ["Ga", 0.1673, 0.6669, 0.5735], ["Ga", 0.3329, 0.999, 0.5734], ["Ga", 0.1671, 0.1669, 0.5733], ["Ga", 0.3326, 0.5002, 0.5733], ["Ga", 0.5001, 0.8325, 0.5735], ["Ga", 0.5001, 0.3333, 0.573], ["Ga", 0.6657, 0.668, 0.5727], ["Ga", 0.8338, 0.0007, 0.5741], ["Ga", 0.6675, 0.1656, 0.573], ["Ga", 0.8336, 0.4983, 0.5726], ["Ga", 0.0028, 0.8361, 0.5731], ["Ga", 0.0002, 0.3321, 0.5737], ["N", 0.0, 0.5, 0.5588], ["N", 0.1667, 0.8333, 0.5588], ["N", 0.0, 0.0, 0.5588], ["N", 0.1667, 0.3333, 0.5588], ["N", 0.3333, 0.6667, 0.5588], ["N", 0.3333, 0.1667, 0.5588], ["N", 0.5, 0.5, 0.5588], ["N", 0.6667, 0.8333, 0.5588], ["N", 0.5, 0.0, 0.5588], ["N", 0.6667, 0.3333, 0.5588], ["N", 0.8333, 0.6667, 0.5588], ["N", 0.8333, 0.1667, 0.5588], ["Ga", 0.0, 0.5, 0.5147], ["Ga", 0.1667, 0.8333, 0.5147], ["Ga", 0.0, 0.0, 0.5147], ["Ga", 0.1667, 0.3333, 0.5147], ["Ga", 0.3333, 0.6667, 0.5147], ["Ga", 0.3333, 0.1667, 0.5147], ["Ga", 0.5, 0.5, 0.5147], ["Ga", 0.6667, 0.8333, 0.5147], ["Ga", 0.5, 0.0, 0.5147], ["Ga", 0.6667, 0.3333, 0.5147], ["Ga", 0.8333, 0.6667, 0.5147], ["Ga", 0.8333, 0.1667, 0.5147], ["N", 0.1667, 0.6667, 0.5003], ["N", 0.3333, 1.0, 0.5003], ["N", 0.1667, 0.1667, 0.5003], ["N", 0.3333, 0.5, 0.5003], ["N", 0.5, 0.8333, 0.5003], ["N", 0.5, 0.3333, 0.5003], ["N", 0.6667, 0.6667, 0.5003], ["N", 0.8333, 1.0, 0.5003], ["N", 0.6667, 0.1667, 0.5003], ["N", 0.8333, 0.5, 0.5003], ["N", 0.0, 0.8333, 0.5003], ["N", 1.0, 0.3333, 0.5003], ["Ga", 0.1667, 0.6667, 0.4562], ["Ga", 0.3333, 1.0, 0.4562], ["Ga", 0.1667, 0.1667, 0.4562], ["Ga", 0.3333, 0.5, 0.4562], ["Ga", 0.5, 0.8333, 0.4562], ["Ga", 0.5, 0.3333, 0.4562], ["Ga", 0.6667, 0.6667, 0.4562], ["Ga", 0.8333, 1.0, 0.4562], ["Ga", 0.6667, 0.1667, 0.4562], ["Ga", 0.8333, 0.5, 0.4562], ["Ga", 0.0, 0.8333, 0.4562], ["Ga", 1.0, 0.3333, 0.4562], ["N", 0.0, 0.5, 0.4418], ["N", 0.1667, 0.8333, 0.4418], ["N", 0.0, 0.0, 0.4418], ["N", 0.1667, 0.3333, 0.4418], ["N", 0.3333, 0.6667, 0.4418], ["N", 0.3333, 0.1667, 0.4418], ["N", 0.5, 0.5, 0.4418], ["N", 0.6667, 0.8333, 0.4418], ["N", 0.5, 0.0, 0.4418], ["N", 0.6667, 0.3333, 0.4418], ["N", 0.8333, 0.6667, 0.4418], ["N", 0.8333, 0.1667, 0.4418], ["Ga", 0.0, 0.5, 0.3978], ["Ga", 0.1667, 0.8333, 0.3978], ["Ga", 0.0, 0.0, 0.3978], ["Ga", 0.1667, 0.3333, 0.3978], ["Ga", 0.3333, 0.6667, 0.3978], ["Ga", 0.3333, 0.1667, 0.3978], ["Ga", 0.5, 0.5, 0.3978], ["Ga", 0.6667, 0.8333, 0.3978], ["Ga", 0.5, 0.0, 0.3978], ["Ga", 0.6667, 0.3333, 0.3978], ["Ga", 0.8333, 0.6667, 0.3978], ["Ga", 0.8333, 0.1667, 0.3978], ["N", 0.1667, 0.6667, 0.3834], ["N", 0.3333, 1.0, 0.3834], ["N", 0.1667, 0.1667, 0.3834], ["N", 0.3333, 0.5, 0.3834], ["N", 0.5, 0.8333, 0.3834], ["N", 0.5, 0.3333, 0.3834], ["N", 0.6667, 0.6667, 0.3834], ["N", 0.8333, 1.0, 0.3834], ["N", 0.6667, 0.1667, 0.3834], ["N", 0.8333, 0.5, 0.3834], ["N", 0.0, 0.8333, 0.3834], ["N", 1.0, 0.3333, 0.3834], ["H", 0.3333, 1.0, 0.3604], ["H", 0.1667, 0.1667, 0.3604], ["H", 0.3333, 0.5, 0.3604], ["H", 0.5, 0.8333, 0.3604], ["H", 0.6667, 0.6667, 0.3604], ["H", 0.6667, 0.1667, 0.3604], ["H", 0.8333, 0.5, 0.3604], ["H", 0.0, 0.8333, 0.3604], ["H", 1.0, 0.3333, 0.3604], ["Ga", 0.9973, 0.5005, 0.0021], ["Ga", 0.1652, 0.8339, 0.0025], ["Ga", 0.9976, 0.9993, 0.0007], ["Ga", 0.1646, 0.3337, 0.0007], ["Ga", 0.3331, 0.6662, 0.0002], ["Ga", 0.328, 0.1646, 0.0018], ["Ga", 0.4991, 0.5006, 0.9987], ["Ga", 0.6676, 0.8416, 0.9964], ["Ga", 0.4996, 0.006, 0.9996], ["Ga", 0.6624, 0.3349, 0.9981], ["Ga", 0.8313, 0.6683, 0.001], ["Ga", 0.8306, 0.1653, 0.0015], ["N", 0.1666, 0.6659, 0.0152], ["N", 0.3324, 1.0, 0.0155], ["N", 0.1629, 0.1672, 0.015], ["N", 0.3342, 0.5004, 0.0142], ["N", 0.5, 0.8372, 0.0131], ["N", 0.4969, 0.3344, 0.0141], ["N", 0.664, 0.6709, 0.0127], ["N", 0.8321, 0.9998, 0.015], ["N", 0.6648, 0.1712, 0.0142], ["N", 0.8283, 0.4993, 0.0144], ["N", 0.9977, 0.8323, 0.0155], ["N", 0.9984, 0.3342, 0.0151], ["Ga", 0.1672, 0.6665, 0.0588], ["Ga", 0.3339, 0.0001, 0.0589], ["Ga", 0.1659, 0.1667, 0.0586], ["Ga", 0.3339, 0.5, 0.0582], ["Ga", 0.5008, 0.8343, 0.0575], ["Ga", 0.5001, 0.334, 0.058], ["Ga", 0.6658, 0.6679, 0.0574], ["Ga", 0.8328, 0.9993, 0.0583], ["Ga", 0.6661, 0.1676, 0.0581], ["Ga", 0.8319, 0.4994, 0.0584], ["Ga", 0.9995, 0.8332, 0.0589], ["Ga", 0.9999, 0.3332, 0.0587], ["N", 0.0, 0.5, 0.0729], ["N", 0.1667, 0.8333, 0.0729], ["N", 0.0, 0.0, 0.0729], ["N", 0.1667, 0.3333, 0.0729], ["N", 0.3333, 0.6667, 0.0729], ["N", 0.3333, 0.1667, 0.0729], ["N", 0.5, 0.5, 0.0729], ["N", 0.6667, 0.8333, 0.0729], ["N", 0.5, 0.0, 0.0729], ["N", 0.6667, 0.3333, 0.0729], ["N", 0.8333, 0.6667, 0.0729], ["N", 0.8333, 0.1667, 0.0729], ["Ga", 0.0, 0.5, 0.1169], ["Ga", 0.1667, 0.8333, 0.1169], ["Ga", 0.0, 0.0, 0.1169], ["Ga", 0.1667, 0.3333, 0.1169], ["Ga", 0.3333, 0.6667, 0.1169], ["Ga", 0.3333, 0.1667, 0.1169], ["Ga", 0.5, 0.5, 0.1169], ["Ga", 0.6667, 0.8333, 0.1169], ["Ga", 0.5, 0.0, 0.1169], ["Ga", 0.6667, 0.3333, 0.1169], ["Ga", 0.8333, 0.6667, 0.1169], ["Ga", 0.8333, 0.1667, 0.1169], ["N", 0.1667, 0.6667, 0.1313], ["N", 0.3333, 1.0, 0.1313], ["N", 0.1667, 0.1667, 0.1313], ["N", 0.3333, 0.5, 0.1313], ["N", 0.5, 0.8333, 0.1313], ["N", 0.5, 0.3333, 0.1313], ["N", 0.6667, 0.6667, 0.1313], ["N", 0.8333, 1.0, 0.1313], ["N", 0.6667, 0.1667, 0.1313], ["N", 0.8333, 0.5, 0.1313], ["N", 0.0, 0.8333, 0.1313], ["N", 1.0, 0.3333, 0.1313], ["Ga", 0.1667, 0.6667, 0.1754], ["Ga", 0.3333, 1.0, 0.1754], ["Ga", 0.1667, 0.1667, 0.1754], ["Ga", 0.3333, 0.5, 0.1754], ["Ga", 0.5, 0.8333, 0.1754], ["Ga", 0.5, 0.3333, 0.1754], ["Ga", 0.6667, 0.6667, 0.1754], ["Ga", 0.8333, 1.0, 0.1754], ["Ga", 0.6667, 0.1667, 0.1754], ["Ga", 0.8333, 0.5, 0.1754], ["Ga", 0.0, 0.8333, 0.1754], ["Ga", 1.0, 0.3333, 0.1754], ["N", 0.0, 0.5, 0.1898], ["N", 0.1667, 0.8333, 0.1898], ["N", 0.0, 0.0, 0.1898], ["N", 0.1667, 0.3333, 0.1898], ["N", 0.3333, 0.6667, 0.1898], ["N", 0.3333, 0.1667, 0.1898], ["N", 0.5, 0.5, 0.1898], ["N", 0.6667, 0.8333, 0.1898], ["N", 0.5, 0.0, 0.1898], ["N", 0.6667, 0.3333, 0.1898], ["N", 0.8333, 0.6667, 0.1898], ["N", 0.8333, 0.1667, 0.1898], ["Ga", 0.0, 0.5, 0.2339], ["Ga", 0.1667, 0.8333, 0.2339], ["Ga", 0.0, 0.0, 0.2339], ["Ga", 0.1667, 0.3333, 0.2339], ["Ga", 0.3333, 0.6667, 0.2339], ["Ga", 0.3333, 0.1667, 0.2339], ["Ga", 0.5, 0.5, 0.2339], ["Ga", 0.6667, 0.8333, 0.2339], ["Ga", 0.5, 0.0, 0.2339], ["Ga", 0.6667, 0.3333, 0.2339], ["Ga", 0.8333, 0.6667, 0.2339], ["Ga", 0.8333, 0.1667, 0.2339], ["N", 0.1667, 0.6667, 0.2483], ["N", 0.3333, 1.0, 0.2483], ["N", 0.1667, 0.1667, 0.2483], ["N", 0.3333, 0.5, 0.2483], ["N", 0.5, 0.8333, 0.2483], ["N", 0.5, 0.3333, 0.2483], ["N", 0.6667, 0.6667, 0.2483], ["N", 0.8333, 1.0, 0.2483], ["N", 0.6667, 0.1667, 0.2483], ["N", 0.8333, 0.5, 0.2483], ["N", 0.0, 0.8333, 0.2483], ["N", 1.0, 0.3333, 0.2483], ["H", 0.3333, 1.0, 0.2712], ["H", 0.1667, 0.1667, 0.2712], ["H", 0.3333, 0.5, 0.2712], ["H", 0.5, 0.8333, 0.2712], ["H", 0.6667, 0.6667, 0.2712], ["H", 0.6667, 0.1667, 0.2712], ["H", 0.8333, 0.5, 0.2712], ["H", 0.0, 0.8333, 0.2712], ["H", 1.0, 0.3333, 0.2712], ["O", 0.4784, 0.8785, 0.9051], ["O", 0.7545, 0.9755, 0.8977], ["O", 0.03, 0.5902, 0.8534], ["Sc", 0.0667, 0.0146, 0.7626], ["Hf", 0.3859, 0.9641, 0.874], ["Sc", 0.978, 0.723, 0.8695], ["O", 0.4794, 0.6704, 0.7242], ["O", 0.5006, 0.0212, 0.7287], ["Sc", 0.1924, 0.5639, 0.8759], ["O", 0.9947, 0.4859, 0.6727], ["O", 0.305, 0.1069, 0.7958], ["O", 0.5693, 0.143, 0.8982], ["Hf", 0.8977, 0.6912, 0.7558], ["Hf", 0.4554, 0.8348, 0.8177], ["O", 0.8106, 0.6916, 0.8452], ["O", 0.2766, 0.4588, 0.7727], ["O", 0.6653, 0.3016, 0.671], ["Sc", 0.2698, 0.3866, 0.8144], ["O", 0.826, 0.2388, 0.9082], ["O", 0.1649, 0.6847, 0.9099], ["O", 0.2137, 0.2374, 0.8474], ["O", 0.8622, 0.2658, 0.8501], ["O", 0.1389, 0.7901, 0.6737], ["O", 0.2901, 0.7754, 0.729], ["Sc", 0.0783, 0.5648, 0.8125], ["O", 0.007, 0.9371, 0.8057], ["O", 0.7253, 0.6987, 0.7897], ["Hf", 0.1522, 0.0355, 0.9281], ["Hf", 0.0794, 0.3293, 0.7521], ["Hf", 0.5152, 0.1754, 0.8125], ["O", 0.5121, 0.5306, 0.6703], ["O", 0.02, 0.0279, 0.6744], ["O", 0.6559, 0.3112, 0.7279], ["Sc", 0.334, 0.828, 0.9377], ["O", 0.1614, 0.3509, 0.9594], ["O", 0.8293, 0.1714, 0.9607], ["Sc", 0.4045, 0.3226, 0.8694], ["Sc", 0.333, 0.6512, 0.7575], ["Hf", 0.3604, 0.5094, 0.6954], ["O", 0.6934, 0.5933, 0.7369], ["O", 0.6316, 0.3426, 0.9565], ["O", 0.849, 0.5412, 0.9043], ["Sc", 0.3046, 0.9415, 0.7541], ["Sc", 0.6328, 0.0227, 0.7631], ["Hf", 0.2033, 0.1675, 0.6988], ["O", 0.3071, 0.988, 0.9142], ["O", 0.7109, 0.1996, 0.7918], ["O", 0.5991, 0.7991, 0.84], ["O", 0.8311, 0.6583, 0.9588], ["O", 0.4974, 0.0222, 0.9575], ["O", 0.3467, 0.1562, 0.6719], ["O", 0.1614, 0.8192, 0.9611], ["O", 0.8418, 0.1754, 0.6755], ["Sc", 0.5042, 0.1486, 0.6956], ["Sc", 0.832, 0.3393, 0.6971], ["O", 0.3089, 0.1396, 0.9612], ["O", 0.5232, 0.7952, 0.7762], ["Sc", 0.6689, 0.0504, 0.929], ["O", 0.7736, 0.9985, 0.7913], ["O", 0.0966, 0.8378, 0.7618], ["O", 0.3806, 0.5762, 0.894], ["O", 0.0197, 0.0792, 0.9064], ["Sc", 0.7435, 0.3284, 0.8796], ["Sc", 0.9855, 0.3361, 0.9399], ["O", 0.4573, 0.9907, 0.7868], ["Hf", 0.6796, 0.528, 0.8179], ["Sc", 0.8013, 0.8637, 0.8213], ["Sc", 0.5477, 0.4016, 0.7414], ["Hf", 0.1285, 0.6472, 0.7012], ["O", 0.2618, 0.7106, 0.7942], ["O", 0.6903, 0.9433, 0.7283], ["O", 0.3239, 0.6637, 0.6741], ["O", 0.8798, 0.2756, 0.7361], ["Sc", 0.7993, 0.3696, 0.7656], ["Sc", 0.8514, 0.0207, 0.6986], ["O", 0.8684, 0.555, 0.7907], ["O", 0.6606, 0.3537, 0.8402], ["O", 0.0736, 0.2089, 0.7895], ["O", 0.338, 0.6628, 0.9583], ["Hf", 0.1765, 0.0528, 0.8311], ["O", 0.3384, 0.7716, 0.8556], ["O", 0.8865, 0.868, 0.7424], ["O", 0.4757, 0.4582, 0.8311], ["O", 0.2492, 0.0692, 0.7313], ["O", 0.0499, 0.1549, 0.7288], ["O", 0.1797, 0.4983, 0.7229], ["O", 0.6817, 0.6991, 0.908], ["O", 0.1853, 0.4827, 0.834], ["Hf", 0.6724, 0.5365, 0.9291], ["O", 0.572, 0.3784, 0.8997], ["O", 0.68, 0.8704, 0.674], ["O", 0.0001, 0.9809, 0.96], ["O", 0.5306, 0.0244, 0.8396], ["O", 0.9833, 0.3852, 0.7865], ["Hf", 0.8882, 0.1858, 0.8113], ["O", 0.499, 0.5038, 0.9557], ["Sc", 0.5072, 0.8601, 0.7011], ["Sc", 0.3282, 0.4965, 0.9356], ["Hf", 0.4694, 0.1981, 0.9297], ["O", 0.0008, 0.8291, 0.9115], ["O", 0.3125, 0.2251, 0.9088], ["Hf", 0.006, 0.6656, 0.9354], ["O", 0.4956, 0.9926, 0.6711], ["O", 0.3614, 0.3516, 0.7202], ["O", 0.0917, 0.3743, 0.8992], ["O", 0.2046, 0.3322, 0.6727], ["O", 0.988, 0.5007, 0.9602], ["O", 0.915, 0.0622, 0.8429], ["O", 0.587, 0.3607, 0.7838], ["Hf", 0.933, 0.1684, 0.8816], ["Sc", 0.5593, 0.7666, 0.8848], ["O", 0.9516, 0.5757, 0.7282], ["Sc", 0.8373, 0.8889, 0.9271], ["Sc", 0.6677, 0.7634, 0.7504], ["O", 0.1684, 0.9017, 0.8575], ["O", 0.6892, 0.8823, 0.9558], ["O", 0.393, 0.1462, 0.8516]]}, "definitions": "The barrier for holes is the channel's valence edge less the insulator's, and that for electrons is the insulator's conduction edge less the channel's. By our own rule, the glass's valence edge passes over one filled level for every 20 anions, which in oxides usually puts it 0.2 to 0.7 eV under the highest, and with nitrogen can put it further. Its conduction edge passes over up to as many empty levels that are spread over fewer than ten atoms.", "notes_on_the_results": {"known_limit": "Against 12 measured cases on GaN and SiC, ten of this method's conduction edges were within about 0.8 eV, as often high as low. MgO's was about 3 eV too low, and that of an oxide of Al and Ti 1.5 eV too high. So a change in the barrier for electrons between insulators was no better than predicting none. "}, "run_times": ["r²SCAN and HSE06 on the channel's crystal (4 atoms): 11 s on 16 vCPUs (Intel Xeon).", "melt, quench and vibrations of the glass with PET-MAD, 6 runs (108 atoms): 1,511 to 1,806 s each on 4 vCPUs (AMD EPYC).", "r²SCAN relaxation of the glass in the DFT code, 6 runs (108 atoms): 99 to 429 s each on 16 vCPUs (AMD EPYC).", "levels of the glass in the DFT code, once with HSE06 and twice with dielectric-dependent PBE0, 6 runs (108 atoms): 391 to 631 s each on 16 vCPUs (AMD EPYC).", "melt and quench of the insulator on the channel with PET-MAD, 10 runs (285 atoms): 765 to 2,555 s each on 16 vCPUs (AMD EPYC, Intel Xeon).", "r²SCAN relaxation of the stack in the DFT code, 10 runs (375 atoms): 381 to 980 s each on 16 vCPUs (AMD EPYC, Intel Xeon)."]}